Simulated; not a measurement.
{"formula": "ZrRh2Pd", "space_group": "P4/mmm", "property": "optical response and colour of a metal", "method": {"name": "r²SCAN", "program": "dft", "known_error": "In our tests on 21 metals, its reflectance near 633 nm missed the measured one by 4 percentage points in the median, but by 19 to 28 in copper, TiN and AuAl₂, and in an earlier test by 38 in VN."}, "notes": ["The spectrum is that of independent particles, without local fields or spin–orbit coupling. The free electrons' damping isn't calculated, but taken as 0.1 eV. The transitions between bands are smeared by 0.1 eV, and their lifetimes, which would smooth peaks and dips, are left out.", "A reflectance is a flat surface's at normal incidence, and the colour is that of its mirror reflection in daylight. They and ε are means over polarisations. The film is free-standing and has that mean ε, and the sunlight is AM1.5G. The sphere is far smaller than the wavelength, and a value for a range is a mean over photon energy. The dip is the lowest clear local minimum from 390 to 750 nm, and its place is only rough.", "The lowest plasmon is taken as the first energy at which ε₁ rises through zero with an ε₂ under 2, or under 5 if that zero is sharp. The strongest peak of energy loss can lie far higher. Over 8 eV ε₁ often grazes zero, so the plasmon can be many eV wide, and another zero could have counted. Its energy hasn't been tested against measurement."], "values": {"unscreened_plasma_energy_of_free_electrons_eV": 5.42, "least_unscreened_plasma_energy_over_polarisations_eV": 5.25, "polarisation_of_plasmon_and_onset": "none, as they are those of the mean ε", "lowest_plasmon_eV": 9.72, "interband_onset_eV": null, "reflectance_percent": {"450 nm": 57, "550 nm": 54, "633 nm": 46, "650 nm": 46}, "permittivity_at_633_nm": {"ε1": 10, "ε2": 17}, "dip_in_reflectance": {"wavelength_nm": 630, "reflectance_percent": 46}, "interband_ε2": {"0.5 eV": 24, "0.75 eV": 39, "1 eV": 36, "1.25 eV": 33, "1.5 eV": 23, "2 eV": 17, "3 eV": 30, "5 eV": 9.2}, "colour_CIELAB": {"L*": 78, "a*": -5, "b*": -5, "C*": 7}, "sunlight_absorbed_by_an_opaque_piece_percent": 41, "daylight_through_a_10_nm_film_percent": 17, "width_of_hyperbolic_range_eV": 0.0, "absorption_of_a_small_sphere_in_water_um2_per_um3": {"400 to 700 nm": 8.2, "700 to 1350 nm": 5.2}, "mean_interband_ε2_from_800_to_2500_nm": 33}, "structure": {"cell": {"a": 3.992, "c": 3.87}, "sites": [["Zr", "1a", 0, 0, 0], ["Rh", "2e", 0, 0.5, 0.5], ["Pd", "1c", 0.5, 0.5, 0]], "relaxed_in": "r²SCAN", "starting_structure": "a calculated one from the Alexandria database"}, "ground_state": {"method": "r²SCAN", "program": "dft", "energy_above_hull_meV_per_atom": 43, "magnetic_order": "none"}, "notes_on_the_results": {"notes": ["The free electrons' plasma energy is 5.42 eV (5.5 across c and 5.2 along c). The mean ε₁ first rises through zero at 1.62 eV, but with an ε₂ of 20 that is too damped to count as a plasmon. The lowest zero that is sharp, or has little loss, is the plasmon at 9.72 eV.", "Up to 8 eV, the mean ε₂ of the transitions between bands has local peaks of 42 at 0.8 eV and 34 at 2.5 eV. It is already over 1 at 0.3 eV, the lowest energy that is looked at, so no onset is given. A clear window, in which it stays under 1 just above the plasmon, is looked for only where the plasmon lies under 5 eV.", "Between 0.5 and 5 eV, a small sphere of it in water absorbs with its most prominent peak at 1.68 eV, where its cross-section for each volume is 8.7 μm² per μm³ and ε is 4.6 + 17i for the polarisation that absorbs most. By 5 eV that cross-section has risen further, to 44. The sphere's plasmon needs ε₁ near −3.5 and a small ε₂.", "From 0.95 eV to 1.33 eV, ε₁ is negative for one polarisation and positive for another, and that is the widest of several such stretches. But to count as hyperbolic it has to be larger in size than ε₂ in both, and no such range is 0.05 eV wide. Within that stretch it comes nearest at 1.12 eV, where ε is −9.1 + 36i across c and 6.6 + 34i along c."]}, "run_times": {"this_property": ["r²SCAN single point with independent-particle optics (4 atoms, 972 k-points, 73 bands, k·p interpolation between the k-points): 45 s on 4 vCPUs (AMD EPYC)."]}}